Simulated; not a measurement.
{"formula": "La2AuAs2O", "space_group": "C2/m", "property": "lattice thermal conductivity", "of": {"temperature_K": 300}, "method": {"name": "harmonic phonons by finite displacements in r²SCAN", "program": "Our DFT code for the forces and phonopy 4.13 for the interpolation, with our own scripts for the force constants and sums", "known_error": "In our tests of r²SCAN, 11 of 136 crystals with a measured structure had an imaginary mode, and in 7 crystals whose lowest mode was at 20i to 73i cm⁻¹, VASP's lay within 9 cm⁻¹ of it."}, "notes": ["In a metal an imaginary mode can depend on the functional: in our test on a compound without moments, one of about 70i cm⁻¹ in r²SCAN was a real 75 in PBEsol.", "The k-points can move a metal's low modes far: in our tests a denser mesh raised one by half in one metal, and made a large imaginary one real in another.", "Wavevectors q are in the reciprocal axes of the conventional cell.", "The values leave out spin–orbit coupling."], "caution": "Some of these results are doubtful; see the notes after them.", "structure": {"cell": {"a": 15.634, "b": 4.393, "c": 10.361, "beta": 130.79}, "sites": [["La", "4i", 0.1356, 0, 0.318], ["La", "4i", 0.1772, 0, 0.7362], ["Au", "4i", 0.4135, 0, 0.1278], ["As", "4i", 0.1463, 0, 0.0279], ["As", "4i", 0.4456, 0, 0.5459], ["O", "4i", 0.2769, 0, 0.628]], "relaxed_in": "r²SCAN", "starting_structure": "a calculated one, made by putting other elements into a structure from the Materials Project or the Crystallography Open Database and relaxing it with the learned potential PET-OMat"}, "values": {"conductivity_W_per_m_K": null}, "ground_state": {"method": "r²SCAN", "program": "our DFT code", "energy_above_hull_meV_per_atom": 0, "magnetic_order": "none"}, "notes_on_the_results": {"notes": ["No conductivity was calculated, since the Boltzmann equation needs every phonon to be real.", "With so small a gap the electrons are smeared by 0.15 eV, as a metal's are, which can put some of them across it.", "There are imaginary modes at 1 of the 6 wavevectors that were calculated. The lowest calculated mode is 16i cm⁻¹ at the zone-boundary point q = (1, 0, 0). It has 34% of its kinetic energy on La, 33% on Au and 32% on As, and moves the atoms mostly along b. As moves furthest. So the crystal, as calculated, would probably distort at 0 K, unless zero-point motion prevents it. Heat can make such a structure stable, which harmonic phonons can't show.", "The remaining notes are on the crystal's structure and ground state.", "In r²SCAN, a gap as narrow as this crystal's is often half the real one, or less."]}, "run_times": {"this_property": ["Our DFT code, r²SCAN single point, 122 runs: from 23 s (12 atoms, 256 k-points) to 3.9 min (24 atoms, 252 k-points) on 16 vCPUs, summing to 2.6 h.", "phonopy, phonon spectrum and thermal properties from given force constants (12 atoms): 2 s on 4 vCPUs (AMD EPYC).", "phonopy, phonon density of states from given force constants (12 atoms): 2 s on 4 vCPUs (AMD EPYC).", "Together these used 41 vCPU-hours."]}}